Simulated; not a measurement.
{"formula": "SrCr2O4", "space_group": "Pnma", "property": "relaxed structure and formation energy", "method": {"name": "r²SCAN+U (U = 1 eV on Cr)", "program": "dft", "known_error": "On oxides and halides with a U in our tests, it missed measured formation enthalpies by 0.03 eV per atom and volumes by 1% on average. Its competing phases and elements may have used any of our builds. Put on one zero, their energies agreed within 0.13 meV per atom in nine of ten, but about one magnetic run in fifty ended in another state."}, "notes": ["A learned potential took the relaxation's first steps, and DFT finished it. No distortion of lower symmetry was looked for, except any that an order of spins or orbitals brings, so the crystal may be unstable against one.", "The hull is built from a list of measured and predicted phases of these elements, in the same method. Most of those were relaxed by a learned potential and then loosely by DFT, which in a few left the potential's cell as it was.", "The energies of the metals with a U, and of O₂, F₂ and Cl₂, each have a shift that is fitted to measured formation enthalpies.", "A label such as Cr1 counts that element's sites, in the structure's order.", "The formation energy is relative to fcc Sr (ferromagnetic in r²SCAN, unlike the real metal; the moments lower that metal by about 8 meV per Sr atom), Cr's fitted energy and O₂'s fitted energy.", "In our tests on oxides, the gap in r²SCAN with a U missed measured ones by 0.5 eV on average, and was about as often too wide as too narrow.", "r²SCAN+U can choose the wrong magnetic order, or give one to a crystal that really has none."], "caution": "Some of these results are doubtful; see the notes after them.", "values": {"formation_energy_eV_per_atom": -2.619, "energy_above_hull_meV_per_atom": 41, "band_gap_eV": 2.47, "gap_is_direct": false, "least_direct_gap_eV": 2.49, "density_g_per_cm3": 5.53, "volume_Å3_per_atom": 10.97, "magnetic_order": "antiferromagnetic", "kind_of_order_is_decided_in_this_method": true, "net_moment_μB_per_formula_unit": 0.0, "dimensions_of_bonding": 3, "is_polar": false, "nearest_neighbours_Å": {"Cr–O": 1.98, "Sr–O": 2.47}, "neighbours": {"Sr": "8 O at 2.47 to 2.59 Å [1 more O at 3.38 Å]", "Cr1 and Cr2": "6 O at 1.98 to 2.10 Å [CrO₆ octahedron, angles 81 to 100°]", "O1 and O3": "3 Cr at 1.98 to 2.02 Å and 2 Sr at 2.47 to 2.48 Å", "O2": "3 Cr (2 at 2.06 and 1 at 2.10 Å) and 2 Sr at 2.59 Å", "O4": "3 Cr (2 at 2.02 and 1 at 2.06 Å) and 2 Sr at 2.57 Å"}, "shortest_distances_of_other_pairs_Å": {"Sr–Cr": 3.01, "Sr–Sr": 3.04, "Cr–Cr": 3.04}, "lowest_mixture_of_other_formulas": [{"formula": "Sr3Cr2O6", "space_group": "R-3c", "share_of_atoms": 0.524, "formation_energy_eV_per_atom": -2.798, "structure_is_from": "our own calculations"}, {"formula": "Cr2O3", "space_group": "R-3c", "share_of_atoms": 0.476, "formation_energy_eV_per_atom": -2.375, "structure_is_from": "the Materials Project"}], "energy_above_that_mixture_meV_per_atom": -22}, "measured": ["Measured on SrCr2O4 (Pmmn): volume 12.51 Å³/atom (diffraction)."], "structure": {"cell": {"a": 9.347, "b": 3.039, "c": 10.815}, "sites": [["Sr", "4c", 0.242, 0.25, 0.1592], ["Cr", "4c", 0.0616, 0.25, 0.3901], ["Cr", "4c", 0.0805, 0.25, 0.8991], ["O", "4c", 0.0736, 0.25, 0.5728], ["O", "4c", 0.2977, 0.25, 0.85], ["O", "4c", 0.3885, 0.25, 0.519], ["O", "4c", 0.4751, 0.25, 0.2856]], "relaxed_in": "r²SCAN+U (U = 1 eV on Cr)", "before_relaxation": {"source": "a guess, made by putting other elements into another crystal's structure, and relaxing or resizing it with learned potentials", "space_group": "Pnma", "cell": {"a": 9.333, "b": 3.041, "c": 10.837}, "sites": [["Sr", "4c", 0.2414, 0.25, 0.1595], ["Cr", "4c", 0.0613, 0.25, 0.3903], ["Cr", "4c", 0.0808, 0.25, 0.8991], ["O", "4c", 0.074, 0.25, 0.5727], ["O", "4c", 0.2987, 0.25, 0.8503], ["O", "4c", 0.3888, 0.25, 0.5193], ["O", "4c", 0.4736, 0.25, 0.2859]]}}, "notes_on_the_results": {"notes": ["Through its 8 O, Sr shares faces with 2 Sr and 2 Cr, edges with 5 Cr, and corners with 2 Sr and 8 Cr. Through its 6 O, Cr1 shares faces with 2 Sr, edges with 4 Cr, and corners with 6 Sr and 4 Cr (Cr–O–Cr 124 to 131°). Through its 6 O, Cr2 shares edges with 5 Sr and 4 Cr, and corners with 2 Sr and 4 Cr (Cr–O–Cr 124 to 131°).", "The crystal lies 41 meV per atom above another structure of this formula, a measured one (COD 2002205) in space group Pmmn. That structure has a formation energy of −2.660 eV per atom and 12.6 Å³ per atom, and is listed with 28 atoms in its primitive cell. On its own mesh of k-points, that structure's gap is 3.3 eV in r²SCAN+U (a full calculation may find another magnetic order, and a gap that differs by about 1 eV).", "The relaxed crystal is itself among the listed phases, one built by analogy with a form of CaCr₂O₄.", "In rougher runs, whose k-points may differ, another magnetic order lies only 2.6 meV per Cr above the one that is given, and has a gap in r²SCAN+U that is about 0.6 eV wider.", "Occupations of the d shells' natural orbitals, out of 1 for each spin, with U = 1 eV on Cr: Cr1, majority 0.98 × 3, 0.31 × 2 and minority 0.23 × 2, 0.10, 0.08 × 2; Cr2, majority 0.99, 0.98 × 2, 0.32, 0.31 and minority 0.24, 0.23, 0.09 × 2, 0.08.", "The band gap is indirect, from the zone-boundary point k = (0, 0, 0.5) to Γ. At their nearest, the two edges' k-points lie 0.29 Å⁻¹ apart. The least direct gap lies at Γ. Here k is in the reciprocal axes of the conventional cell."]}, "run_times": {"relaxation_and_ground_state": ["The learned potential PET-OMat, first guess at the structure, which DFT may not use (28 atoms): 15 s on 4 vCPUs (AMD EPYC).", "r²SCAN+U single point, 13 runs (28 atoms): from 21 s (32 k-points, light settings) to 54 s (32 k-points, spin-polarised, light settings) on 4 vCPUs (Intel Xeon), summing to 8.1 min.", "r²SCAN+U single point, 49 runs (spin-polarised): from 8 s (28 atoms, 32 k-points, light settings) to 59 s (56 atoms, 72 k-points) on 16 vCPUs, summing to 17 min.", "r²SCAN+U relaxation, 6 runs (spin-polarised, 5 steps): from 20 s (28 atoms, 32 k-points) to 50 s (28 atoms, 144 k-points) on 16 vCPUs, summing to 3.0 min.", "r²SCAN+U single point with band energies, 3 runs (28 atoms, 144 k-points, spin-polarised): from 54 s (bands at 10 k-points) to 72 s (bands at 20 k-points) on 16 vCPUs (Intel Xeon), summing to 3.2 min.", "Together these used 6.9 vCPU-hours."]}}